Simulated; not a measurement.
{"formula": "Mo2Ni9Zn", "space_group": "P4/mmm", "property": "pair of antisites", "of": {"defect": "two of Mo, Ni and Zn on each other's sites", "charge": 0}, "method": {"name": "r²SCAN supercell, relaxed in a fixed cell", "program": "dft", "known_error": "It wasn't checked against measurement; in our tests larger cells changed it by up to 0.52 eV, and may change it by more where the two atoms aren't neighbours or leave their sites."}, "notes": ["An element's sites are numbered in the order in which the structure lists them."], "caution": "The crystal's structure or ground state is in some doubt; see the notes after the results.", "structure": {"cell": {"a": 3.573, "c": 10.723}, "sites": [["Mo", "2g", 0, 0, 0.3266], ["Ni", "1c", 0.5, 0.5, 0], ["Ni", "2e", 0, 0.5, 0.5], ["Ni", "2h", 0.5, 0.5, 0.3326], ["Ni", "4i", 0, 0.5, 0.1655], ["Zn", "1a", 0, 0, 0]], "relaxed_in": "r²SCAN", "starting_structure": "a calculated one from the Alexandria database"}, "values": {"energy_to_exchange_two_nearby_atoms_eV": null}, "ground_state": {"method": "r²SCAN", "program": "dft", "energy_above_hull_meV_per_atom": 68, "magnetic_order": "ferromagnetic", "kind_of_order_is_decided_in_this_method": false}, "notes_on_the_results": {"notes": ["Its energy isn't settled. It changes the moments of atoms over 5.0 Å away by up to 0.4 μB, so the supercell has left the crystal's magnetic state. In a supercell of 96 atoms that repeats every 10.1 Å, the calculation gave −1.13 eV for the exchange of Mo–Ni2 (2.58 Å). The cell's net moment changed by −14.90 μB. A lone swap's energy in this crystal may be very different, so nothing here counts as a value. A learned potential (PET-OMat) gave DFT its first guess.", "The remaining notes are on the crystal's structure and ground state.", "The magnetic order is undecided, since the lowest states are too close to rank with confidence. DFT often gives a metal weak moments that the real one lacks, so this one's may not be real."]}, "run_times": {"this_property": ["The learned potential PET-OMat, relaxations of a supercell with an antisite pair (96 atoms, 9 defect positions): 29 s on 16 vCPUs (AMD EPYC).", "r²SCAN relaxation in a fixed cell, 8 runs (96 atoms, 3×3×3 k-mesh, spin-polarised): from 4.0 min (4 steps) to 27 min (5 steps) on 16 vCPUs, summing to 98 min.", "r²SCAN single point, 24 runs: from 32 s (12 atoms, 1,024 k-points, spin-polarised) to 27 min (96 atoms, 3×3×3 k-mesh, spin-polarised) on 16 vCPUs, summing to 3.7 h.", "r²SCAN single point (12 atoms, 216 k-points, spin-polarised): 32 s on 4 vCPUs (Intel Xeon).", "Together these used 85 vCPU-hours.", "Its runs, timed or not, include those on the perfect crystal."]}}